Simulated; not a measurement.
{"material": "Pnma Ni₂Ge(100) on P6₃/mcm Sc₅Si₃(0001)", "family": "joints between two conductors", "design": {"substrate": "Sc5Si3", "film": "Ni2Ge", "fit": 1}, "method": "One abrupt interface between two stoichiometric slabs in vacuum, at 0 K, with the film strained to the substrate. Indices are on the axes of each space group's standard setting. Each crystal was relaxed beforehand in r²SCAN+rVV10 in VASP. The learned potential PET-MAD ranked its faces and endings, and with D3 chose the arrangement, and but for magnetic metals and some other magnets set the film's thinning and inner displacements and each slab's far face, which DFT holds as they are. r²SCAN+rVV10 in our DFT code (PAW, 480 eV, dipole correction) relaxed up to 6 Å on each side of the interface, and the same atoms of each slab alone, for up to three pairs of endings. The values are those of the pair with the highest work of separation less the cost of its two cuts, which is the potential's less what the bare slabs gain in DFT.", "check_against_measurements": {"summary": "The works were compared with published values for 30 pairs. The 6 pairs of solid elements, whose values rest on estimated surface energies, were 0.27 J/m² off (root mean square), but the 24 of a metal on a carbide, nitride or boride, mostly measured as liquid drops and then raised by 28% (the median by which the solid metals' calculated surface energies exceed their liquids' measured surface tensions), were 1.3 J/m² too high on average, and their differences hardly beat predicting none (1.15 against 1.26 J/m²). The work functions of 41 faces, nearly all of elements, were 0.31 eV off, and 0.11 eV too low on average. Works between other compounds, and the distance, are unchecked. About a fifth of the library was added after this comparison: most of its magnets, ordered alloys and semimetals, every crystal of over 24 atoms, and those with Pr, Nd or a noble gas.", "properties": {"work of separation": {"bar": "missed, with an error in a change of 1.18 J/m², against a bar of 0.45 and 1.44 for predicting no change", "least_change_taken_as_resolved": "1.45 J/m²"}, "contact potential": {"bar": "missed, with an error in a change of 0.41 eV, against a bar of 0.30 and 0.82 for predicting no change", "least_change_taken_as_resolved": "0.45 eV"}}}, "warnings": ["Nothing tests how far the two crystals would react in time, or whether this interface could be grown. Other faces, endings or oxygen contents can give very different values."], "caution": "Some of these results are doubtful; see the notes after them.", "substrate": {"formula": "Sc5Si3", "space_group": "P6_3/mcm", "lattice_lengths_A": [7.882, 7.882, 5.826], "face": "(0001)", "cells_in_the_ending": 1, "outer_planes_before_relaxing": "Sc₂, Sc₃Si₃ at 1.5 Å, Sc₂ at 2.9 Å", "on_the_relaxed_bare_face": "each element's outermost atom lies at a depth of 0.0 Å for Sc and 1.3 Å for Si", "bare_work_function_eV": 2.47}, "film": {"formula": "Ni2Ge", "space_group": "Pnma", "lattice_lengths_A": [5.055, 3.787, 7.165], "face": "(100)", "cells_in_the_ending": 1, "outer_planes_before_relaxing": "Ni, NiGe at 0.7 Å, NiGe at 1.3 Å, Ni at 2.1 Å", "on_the_relaxed_bare_face": "each element's outermost atom lies at a depth of 0.0 Å for Ni and 0.4 Å for Ge", "note": "The lattice lengths are the unstrained crystal's, and the bare levels the strained film's.", "bare_work_function_eV": 4.77}, "fit": "2 cells of Ni₂Ge(100) on 1 of Sc₅Si₃(0001), with [01-1] along [11-20], in 53.8 Å² and 92 atoms; the film is strained by +4.1% and −4.7% in the plane and +0.1% along its normal", "values": {"work_of_separation_J_per_m2": 3.5, "shortest_distance_across_A": 2.36, "contact_potential_eV": 2.3}, "standard_errors": {}, "definitions": {"work_of_separation_J_per_m2": "The energy to part the interface into two relaxed slabs, with the film still strained.", "shortest_distance_across_A": "The shortest distance between an atom of the substrate and one of the film.", "contact_potential_eV": "The film's work function less the substrate's, on the bare faces that join."}, "search": ["the learned potential PET-MAD, with D3's dispersion, relaxed 64 placings of 3 pairs of endings, and has a work of separation of 3.54 J/m² for this one", "Sc₅Si₃ ends, before relaxing and in one cell of its face, in Sc₂, Sc₃Si₃ at 1.5 Å, Sc₂ at 2.9 Å", "Ni₂Ge ends, before relaxing and in one cell of its face, in Ni, NiGe at 0.7 Å, NiGe at 1.3 Å, Ni at 2.1 Å"], "other_endings": ["in the same DFT with Sc₅Si₃ ending in Sc, Sc₃Si₃ at 1.5 Å, Sc₂ at 2.9 Å (the cut goes through a plane of Sc₂, and leaves it partly filled, with Sc), which ranks 0.32 J/m² behind: contact potential +2.05 eV and work of separation 3.17 J/m², with a bare work function of 2.73 eV for Sc₅Si₃ and Ni–Si nearest across (its joined cell's furthest atom, of Ni, moved 0.92 Å)", "in the same DFT with Sc₅Si₃ ending in Sc₃Si₃, Sc₂ at 1.5 Å, Sc₃Si₃ at 2.9 Å, which ranks 0.58 J/m² behind: contact potential +0.55 eV and work of separation 2.93 J/m², with a bare work function of 4.22 eV for Sc₅Si₃ and Ni–Si nearest across (its joined cell's furthest atom, of Si, moved 0.57 Å)"], "bonding": "shortest distance across 2.36 Å (Ni–Si, the film's atom first); contacts within 1.17 times their covalent radii and 0.7 Å of both atoms' shortest: Ni–Si 5.6 per nm² at 2.36–2.42 Å, Ni–Sc 24.2 per nm² at 2.54–3.34 Å, Ge–Sc 14.9 per nm² at 2.72–3.12 Å", "structure": {"cell_A": [[7.882, 0.0, 0.0], [-3.941, 6.826, 0.0], [0.0, 0.0, 35.84]], "symbols": "Sc Sc Sc Si Si Si Sc Sc Sc Sc Sc Si Si Si Sc Sc Sc Sc Sc Si Si Si Sc Sc Sc Sc Sc Si Si Si Sc Sc Ni Ni Ge Ge Ni Ni Ni Ni Ge Ge Ni Ni Ni Ni Ge Ge Ni Ni Ni Ni Ge Ge Ni Ni Ni Ni Ge Ge Ni Ni Ni Ni Ge Ge Ni Ni Ni Ni Ge Ge Ni Ni Ni Ni Ge Ge Ni Ni Ni Ni Ge Ge Ni Ni Ni Ni Ge Ge Ni Ni", "substrate_atoms": 32, "positions_from_the_learned_potential_A": [[6.85, 1.79, 6.57], [-1.88, 6.82, 6.57], [2.91, 5.04, 6.58], [5.43, 4.25, 6.61], [4.9, 0.0, 6.61], [1.49, 2.57, 6.6], [3.94, 2.28, 7.76], [-0.0, 4.55, 7.76], [-2.97, 5.15, 9.35], [5.94, 0.0, 9.35], [0.97, 1.68, 9.34], [6.34, 2.68, 9.32], [3.09, 0.0, 9.32], [2.4, 4.15, 9.33], [-0.0, 4.55, 10.76], [3.94, 2.28, 10.76], [6.93, 1.65, 12.24], [1.9, 0.01, 12.2], [2.98, 5.18, 12.21], [5.49, 4.13, 12.19], [4.77, 0.02, 12.24], [1.55, 2.7, 12.24], [3.95, 2.28, 13.69], [-0.01, 4.55, 13.63], [4.89, 5.08, 14.94], [6.01, 0.05, 15.17], [0.9, 1.64, 15.09], [-1.55, 2.76, 15.24], [-0.89, 6.82, 14.98], [2.36, 4.12, 15.01], [0.11, 4.86, 16.52], [3.54, 2.18, 16.66], [1.71, 5.58, 29.27], [1.65, 1.0, 28.47], [3.64, 6.7, 28.73], [1.64, 3.26, 28.85], [3.6, 4.39, 28.09], [-2.21, 5.59, 27.35], [1.42, 5.41, 26.93], [3.46, 6.6, 26.31], [1.49, 0.9, 26.1], [3.44, 4.31, 25.78], [1.47, 3.16, 25.55], [-2.56, 5.4, 24.78], [1.76, 5.62, 24.5], [1.68, 1.03, 23.7], [3.64, 6.71, 23.56], [1.67, 3.29, 23.21], [3.65, 4.44, 23.07], [-2.28, 5.71, 22.22], [1.47, 5.46, 22.01], [7.29, 0.01, 21.18], [1.48, 0.97, 20.98], [3.42, 4.59, 20.67], [1.53, 3.26, 20.64], [-2.76, 5.78, 19.55], [1.75, 5.85, 19.32], [1.52, 1.38, 18.67], [7.48, 0.21, 17.97], [1.63, 3.61, 18.32], [3.21, 4.93, 17.09], [-2.22, 6.36, 17.01], [3.68, 2.17, 29.27], [-0.32, 4.41, 28.47], [5.61, 3.28, 28.73], [-0.33, 6.68, 28.85], [5.57, 0.98, 28.09], [-0.24, 2.18, 27.35], [3.39, 2.0, 26.93], [5.43, 3.19, 26.31], [-0.48, 4.32, 26.1], [5.41, 0.9, 25.78], [-0.5, 6.58, 25.55], [-0.59, 1.98, 24.78], [3.73, 2.21, 24.5], [-0.29, 4.44, 23.7], [5.61, 3.29, 23.56], [-0.3, 6.71, 23.21], [5.62, 1.03, 23.07], [-0.23, 2.22, 22.3], [3.42, 2.02, 21.99], [5.35, 3.41, 21.14], [-0.46, 4.32, 21.23], [5.33, 1.14, 20.63], [-0.47, 6.57, 20.72], [-0.6, 2.21, 19.81], [3.66, 2.57, 19.4], [-0.57, 4.62, 18.94], [5.36, 3.89, 17.88], [3.55, 0.12, 18.42], [5.48, 1.41, 18.19], [-0.44, 2.55, 17.36]], "relaxed_positions_A": [[6.85, 1.79, 6.57], [-1.88, 6.82, 6.57], [2.91, 5.04, 6.58], [5.43, 4.25, 6.61], [4.9, 0.0, 6.61], [1.49, 2.57, 6.6], [3.94, 2.28, 7.76], [-0.0, 4.55, 7.76], [-2.97, 5.15, 9.35], [5.94, 0.0, 9.35], [0.97, 1.68, 9.34], [6.34, 2.68, 9.32], [3.09, 0.0, 9.32], [2.4, 4.15, 9.33], [-0.0, 4.55, 10.76], [3.94, 2.28, 10.76], [6.94, 1.65, 12.25], [1.92, 0.01, 12.21], [2.98, 5.17, 12.22], [5.49, 4.13, 12.19], [4.77, 0.02, 12.25], [1.56, 2.71, 12.25], [3.96, 2.28, 13.71], [-0.01, 4.56, 13.66], [4.9, 5.1, 14.92], [6.0, 0.07, 15.18], [0.92, 1.67, 15.19], [-1.55, 2.78, 15.25], [-0.87, 6.83, 15.04], [2.37, 4.14, 15.04], [0.15, 4.86, 16.6], [3.59, 2.2, 16.76], [1.61, 5.49, 29.41], [1.55, 0.91, 28.61], [3.54, 6.61, 28.87], [1.53, 3.17, 28.99], [3.49, 4.31, 28.22], [-2.32, 5.5, 27.48], [1.31, 5.32, 27.06], [3.36, 6.51, 26.44], [1.39, 0.82, 26.23], [3.33, 4.22, 25.91], [1.36, 3.07, 25.68], [-2.66, 5.31, 24.91], [1.65, 5.53, 24.63], [1.57, 0.94, 23.84], [3.54, 6.62, 23.69], [1.57, 3.21, 23.35], [3.54, 4.35, 23.2], [-2.37, 5.59, 22.25], [1.4, 5.37, 22.14], [7.28, -0.1, 21.35], [1.47, 0.95, 20.94], [3.47, 4.47, 20.81], [1.44, 3.3, 20.76], [-2.93, 5.93, 19.45], [1.78, 5.84, 19.49], [1.41, 1.45, 18.48], [7.33, 0.26, 17.94], [1.76, 3.68, 18.43], [3.24, 4.99, 17.06], [-2.26, 6.41, 16.97], [3.58, 2.08, 29.41], [-0.42, 4.32, 28.61], [5.51, 3.19, 28.87], [-0.44, 6.59, 28.99], [5.46, 0.89, 28.22], [-0.35, 2.09, 27.48], [3.29, 1.91, 27.06], [5.33, 3.1, 26.44], [-0.58, 4.23, 26.23], [5.3, 0.81, 25.91], [-0.61, 6.49, 25.68], [-0.69, 1.9, 24.91], [3.62, 2.12, 24.63], [-0.4, 4.35, 23.84], [5.51, 3.21, 23.69], [-0.4, 6.62, 23.35], [5.51, 0.94, 23.2], [-0.27, 2.13, 22.4], [3.35, 1.97, 22.14], [5.4, 3.49, 20.1], [-0.66, 4.19, 21.37], [5.36, 1.19, 20.86], [-0.44, 6.5, 20.87], [-0.54, 2.02, 19.87], [3.38, 2.17, 19.71], [-0.45, 4.55, 19.07], [5.39, 4.05, 17.82], [3.42, 0.05, 18.55], [5.36, 1.44, 18.44], [-0.61, 2.57, 17.42]], "largest_force_eV_per_A": 0.025}, "notes_on_the_results": {"warnings": ["The joined cell has rearranged, moving an atom of Ni in Ni₂Ge by 1.3 Å, and another search could end elsewhere.", "In the joined cell, through much of the slab of Ni₂Ge, some distances between neighbours have changed by about 0.4 Å beyond any strain, so it may no longer have the structure that is named."]}, "run_times": ["structure search with the learned potential PET-MAD and D3 (92 atoms): 319 s on 16 vCPUs (AMD EPYC).", "r²SCAN+rVV10 relaxation of a slab in our DFT code, 7 runs (32 to 92 atoms): 102 to 943 s each on 16 vCPUs (AMD EPYC, Intel Xeon).", "r²SCAN+rVV10 single point of a slab in our DFT code, 7 runs (32 to 92 atoms): 47 to 555 s each on 16 vCPUs (Intel Xeon)."]}